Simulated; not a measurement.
{"formula": "Sr2TiO4", "space_group": "I4/mmm", "property": "an insulator's quasiparticle gap, as photoemission measures it", "method": {"name": "G₀W₀, starting from the crystal as relaxed in r²SCAN", "program": "dft", "settings": {"start": "HSE06"}, "as_run": ["G₀W₀ from HSE06, by the DFT code, on the structure that r²SCAN relaxed in the DFT code, with the screening's full dependence on frequency and without spin–orbit coupling or phonons."], "by_quantity": ["band gap, least direct gap: G₀W₀ from HSE06"], "in_general": "One step of many-body perturbation theory corrects a starting functional's band edges for screened exchange and correlation. Excitons, phonons and spin–orbit coupling, which usually lower absorption edges, are left out. Started from r²SCAN it averaged 0.1 eV above 24 simple solids' measured gaps, and started from HSE06 0.3, scattering by 0.2. Those tests extrapolated the basis, where this calculation takes the DFT code's correction for it, and their errors needn't hold where compact d or f levels form a band edge. The DFT code calculates the quasiparticle levels. Our own scripts extrapolate them in k-points, apply the DFT code's correction for the incomplete basis, interpolate the corrections onto the crystal's denser bands, and for heavy atoms may estimate spin–orbit coupling from its effect in r²SCAN."}, "notes": ["G₀W₀ from HSE06, by the DFT code, on the structure that r²SCAN relaxed in the DFT code, with the screening's full dependence on frequency and without spin–orbit coupling or phonons."], "caution": "Some of these results are doubtful; see the notes after them.", "values": {"band_gap_by_G₀W₀_from_HSE06_in_eV": 4.15, "least_direct_gap_by_G₀W₀_from_HSE06_in_eV": 4.44, "excess_of_the_least_direct_gap_over_the_band_gap_by_G₀W₀_from_HSE06_in_eV": 0.29}, "structure": {"cell": {"a": 3.889, "c": 12.586}, "sites": [["Sr", "4e", 0, 0, 0.3547], ["Ti", "2a", 0, 0, 0], ["O", "4c", 0, 0.5, 0], ["O", "4e", 0, 0, 0.1578]], "relaxed_in": "r²SCAN", "starting_structure": "a measured one from the Crystallography Open Database"}, "notes_on_the_results": {"notes": ["Band gap by G₀W₀: 4.15 eV, indirect, from the zone-boundary point k = (0.5, 0.5, 0) to Γ. The least direct gap is 4.44 eV, at Γ. Here k is in the reciprocal axes of the conventional cell.", "In HSE06, G₀W₀'s two edge states lie 3.52 eV apart. The quasiparticles' weights Z are 0.77 at the top and 0.79 at the bottom.", "Convergence: 75 k-points, with the screening and the empty bands cut off at 100 eV, give an unconverged 4.20 eV between the final edge states. Extrapolating the mesh, from 32 and 75 points, changes that by −0.03 eV. The DFT code's own correction for the incomplete basis, taken from two further runs on that finer mesh, one without it and one with it and with the program's own choice of bands and screening cutoff, changes those states' separation by −0.03 eV. An edge lies between the mesh's points, where the correction is interpolated. The numerical error is about ±0.25 eV, mostly from the basis. That error's share from the basis isn't measured for this crystal, but is taken as 40% of the correction, and at least 0.25 eV.", "The compact d levels of Ti converge very slowly with the basis in GW, so where they form a band edge, the gap rests on the DFT code's correction for that basis, and may be off by a few tenths of an eV. But its accuracy isn't established for Ti, where the error may be larger. Spin–orbit coupling changes r²SCAN's gap by under 0.02 eV."], "on_the_method": {"caveats": ["The compact d levels of Ti converge very slowly with the basis in GW, so where they form a band edge, the gap rests on the DFT code's correction for that basis, and may be off by a few tenths of an eV. But its accuracy isn't established for Ti, where the error may be larger.", "An edge lies between the mesh's points, where the correction is interpolated. The numerical error is about ±0.25 eV, mostly from the basis. That error's share from the basis isn't measured for this crystal, but is taken as 40% of the correction, and at least 0.25 eV."], "uncertainty_of_the_calculation": {"band gap": "0.25 eV"}}}, "run_times": {"this_calculation": ["G₀W₀@HSE06 quasiparticle energies with their ground state, 2 runs (7 atoms, 244 bands, 100 eV screening cutoff): 2.0 min (32 k-points) and 3.1 min (75 k-points) on 4 vCPUs.", "G₀W₀@HSE06 quasiparticle energies without the basis correction, with their ground state (7 atoms, 75 k-points, 244 bands, 100 eV screening cutoff): 33 s on 4 vCPUs (Intel Xeon).", "G₀W₀@HSE06 quasiparticle energies with the basis correction, with their ground state (7 atoms, 75 k-points, 174 bands, 101 eV screening cutoff): 30 s on 4 vCPUs (Intel Xeon).", "r²SCAN single point with band energies (7 atoms, 100 k-points, bands at 11 k-points): 3 s on 4 vCPUs (Intel Xeon).", "r²SCAN+SOC single point with band energies (7 atoms, 100 k-points, with a search for the band edges over many further k-points): 16 s on 16 vCPUs (Intel Xeon).", "Together these used 29 vCPU-minutes."]}}